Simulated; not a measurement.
{"formula": "Ca2PbSe3", "space_group": "Immm", "property": "orbital make-up of the electronic states", "method": {"name": "r²SCAN+rVV10, with Löwdin's projections of the states", "program": "our DFT code", "known_error": "In our tests on 61 crystals, our DFT code and VASP agreed within 0.05 eV on a centre and 1 point on a share nine times in ten, but another choice of orbitals often changes a share by 10 to 60% of itself, and typically moves a centre by 0.1 eV, or by 0.3 for an early metal's d and 0.7 for a metal's p."}, "notes": ["Our DFT code projects the states on free atoms' orbitals, made orthogonal by Löwdin's method, and our own script averages over energy, so counts and shares are approximate.", "A shell's centre is the mean energy of the middle 80% of its filled states, over all its element's atoms, and its marks are the means around their 10% and 90% points. Its count includes its share of the bonds, so a formally empty shell has one too.", "Energies are from the valence-band top, and states are counted down to −17 eV. A shell may have gaps between its marks, so its centre is a mean and needn't be a level. Weight in a distant band can pull a mark far out, and the centre too.", "The shares of the highest filled and the lowest empty state are means over any states that are degenerate with them. Those within 0.3 eV can differ, since a flatter band nearby can outweigh that state.", "The rest of the states lies in shells that aren't named, such as most elements' outer s, or in no orbital, as between the atoms. Most metals' empty p shells aren't projected on, so their neighbours' counts and shares take in part of that weight.", "The empty d shell of Ca is projected on for the shares, and not for the counts.", "The d shell of Ca is wide enough to take in part of the neighbours' states, so its weight in the filled states can be too high.", "These states are calculated without spin–orbit coupling, which would split Pb 6p and Se 4p.", "The remaining notes are on the crystal's structure and ground state.", "The gap in r²SCAN+rVV10 is typically 20 to 30% too narrow, by our tests.", "With spin–orbit coupling a gap in r²SCAN+rVV10 is usually too narrow, so it needn't be nearer the real one than the gap without."], "values": {"filled_shells": {"Pb 6s": {"electrons_per_atom": 1.9, "centre_eV": -6.89, "lower_mark_eV": -9.4, "upper_mark_eV": -0.8}, "Pb 6p": {"electrons_per_atom": 1.6, "centre_eV": null, "lower_mark_eV": null, "upper_mark_eV": -1.7}, "Se 4p": {"electrons_per_atom": 5.1, "centre_eV": -1.97, "lower_mark_eV": -3.4, "upper_mark_eV": -0.9}}, "shares_within_0.3_eV_of_the_valence_band_top_percent": {"Se 4p": 63, "Pb 6s": 22, "Ca 3d": 11, "Pb 6p": 2, "the rest": 2}, "shares_within_0.3_eV_of_the_conduction_band_bottom_percent": {"Pb 6p": 78, "Se 4p": 6, "Ca 3d": 2, "the rest": 14}, "shares_of_the_highest_filled_state_percent": {"Se 4p": 65, "Pb 6s": 24, "Ca 3d": 9, "the rest": 2}, "shares_of_the_lowest_empty_state_percent": {"Pb 6p": 83, "Ca 3d": 1, "Se 4p": 1, "the rest": 14}}, "structure": {"cell": {"a": 4.227, "b": 6.005, "c": 12.77}, "sites": [["Ca", "4i", 0, 0, 0.3348], ["Pb", "2a", 0, 0, 0], ["Se", "2d", 0.5, 0, 0.5], ["Se", "4j", 0.5, 0, 0.174]], "relaxed_in": "r²SCAN+rVV10", "starting_structure": "a calculated one from the Alexandria database"}, "ground_state": {"method": "r²SCAN+rVV10", "program": "our DFT code", "energy_above_hull_meV_per_atom": 17, "magnetic_order": "none"}, "notes_on_the_results": {"notes": ["Part of Pb 6p lies far down, among the s bands, which pull its lower mark down to −12.1 eV, and can pull its centre too, which comes out at −3.85 eV, so neither is given as a value."]}, "run_times": {"this_property": ["Our DFT code, r²SCAN+rVV10 single point with density of states, 2 runs (6 atoms, 6×6×6 k-mesh, 14×14×14 k-mesh for the density of states): 24 to 30 s each on 16 vCPUs (Intel Xeon).", "Of these, the runs added for the analysis of the shells (methods run: r²SCAN+rVV10) used 8.0 vCPU-minutes.", "Of these, the runs added for the analysis of the band edges (methods run: r²SCAN+rVV10) used 6.4 vCPU-minutes.", "A calculation may also rest on runs that weren't added for it."]}}